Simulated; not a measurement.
{"material": "amorphous SiO₂/largely crystalline HfO₂ with an oxide layer of Na", "family": "dipole layers between amorphous silica and largely crystalline hafnia", "design": {"dopant": "Na", "codopant": null, "share": 50}, "added_cations_1e14_per_cm2": {"Na": 7.26}, "method": "Learned potentials made this structure. NEP89 quenched the two films, and PET-MAD relaxed them, and then, with every mass set to 25 u, melted the middle of the stack at 5000 K, held it at 3200 K for 4.5 ps, cooled it to 1400 K in 9 ps and then to 100 K, and relaxed it. r²SCAN at 500 eV (PAW, Γ point, dipole correction) then relaxed it for up to 12 steps, towards 0.12 eV/Å. Atoms tagged 0 stayed where the potentials put them, and those tagged 2 moved as one body. The undoped stacks' and crystalline oxides' values were calculated beforehand in the DFT code, with the same PAW files. A threshold shift is the vacuum step of a blank, which is the same stack with a layer of HfO₂, less this stack's.", "check_against_measurements": "This method missed its check: for six elements, differences between mean shifts were 0.32 V off, where 0.25 was allowed and predicting no change gives 0.44. That supports a large change's direction, and not its size. The other quantities are unchecked. No measured shift was compared for Na.", "limits": "There is no silicon channel, gate metal or fixed charge, and the layer was put at the interface by hand. The potentials have no explicit long-range electrostatics. PET-MAD's energies favour large dipoles more than r²SCAN's do, so it probably exaggerates differences between layers. The slab's free faces can set its gap. The melt's height is fixed by an assumed volume for each oxide, which the added thickness mostly repeats.", "note": "This is one small glass. Its step scatters from glass to glass by 0.6 to 1.2 V, depending on the layer, so only the mean of many is a prediction. A state's shares are as the DFT code divides it among the atoms, and another division would give other shares.", "zero_of_the_shifts": "The blank only adds HfO₂ to HfO₂, which should shift nothing, yet its vacuum step lies 0.26 ± 0.05 V from that of the stack with no layer, for an unknown cause. So the zero of these shifts is unsure by about that much, and those from the blank were mostly more negative than the measured ones.", "threshold_shift_of_all_cells_V": {"mean": -1.595, "standard_error": 0.097, "cells": 127, "mean_from_the_stack_with_no_layer": -1.33}, "r2SCAN": {"vacuum_step_hafnia_less_silica_eV": -0.374, "slab_gap_eV": 3.872, "highest_filled_state_shares": {"O": 0.94, "Si": 0.04, "Hf": 0.0, "Na": 0.02}, "lowest_empty_state_shares": {"O": 0.48, "Si": 0.01, "Hf": 0.49, "Na": 0.02}, "threshold_shift_V": -0.915, "largest_force_left_eV_per_angstrom": 0.116, "dopants": {"Na": {"effective_coordination_number": 3.3, "oxygen_bond_angstrom": 2.329, "share_of_its_oxygens_on_Si": 0.52, "share_of_its_oxygens_on_Hf": 0.65}}, "Si_O_Si_bridges": 41, "oxygens_on_one_Si": 14, "O_O_bonds": 0}, "structure_from_the_learned_potentials": {"cell_angstrom": [10.5, 10.5, 28.0], "elements": "O O O Si O Si Si Si Si O O O Si O O Si O O Si O Si O O Si O Si O Si O Si O O O O O Si O O Si O Si O O O O O O Si O O O O O O O Si O Si Si Si Si O Si O O O O O Si O O O O Hf O Hf Hf O O O O O O O O O Hf Hf O O O Hf O Hf O O O O Hf O Hf O O O Hf O Hf Hf O O O O Hf Hf Hf O Hf Hf O Hf O O O Hf Hf Hf O O O Hf O Hf O O O O O O O O Hf O O O Na Na Na O Na O Na O Na O Na Na", "tags": "101001111001011111000011000010001111110101010010000100011110101101010100221221221222211121211122222122112111212212211112111122121221112121111222111111111111", "positions_angstrom": [[2.676, 5.199, 10.162], [8.64, 5.703, 7.474], [2.076, 9.734, 9.107], [5.654, 4.928, 6.664], [6.681, 10.021, 8.774], [5.836, 0.905, 9.121], [9.583, 2.912, 13.506], [2.392, 6.31, 11.321], [1.486, 4.74, 9.16], [6.353, 4.644, 8.111], [8.553, 8.902, 7.356], [0.042, 1.652, 13.071], [1.719, 0.686, 8.455], [5.009, 2.987, 14.147], [9.103, 6.148, 11.219], [5.559, 8.691, 14.091], [4.3, 0.623, 9.766], [6.833, 9.57, 14.513], [2.967, 1.622, 5.886], [2.766, 3.223, 5.575], [8.082, 9.222, 8.853], [2.188, 3.916, 7.944], [9.183, 10.078, 9.62], [3.164, 1.499, 10.641], [8.873, 7.211, 5.327], [7.969, 4.474, 8.321], [9.904, 9.843, 5.315], [2.728, 4.519, 6.529], [9.26, 3.682, 12.123], [0.227, 0.651, 5.856], [0.451, 7.987, 6.696], [4.494, 1.259, 5.393], [3.013, 3.0, 16.098], [8.196, 8.063, 12.554], [8.197, 4.244, 9.866], [2.843, 8.33, 9.323], [1.775, 1.71, 9.692], [7.897, 7.834, 9.704], [8.563, 2.838, 5.933], [3.856, 2.754, 11.249], [8.208, 5.837, 5.903], [6.589, 1.863, 10.139], [2.876, 1.287, 7.48], [2.424, 2.426, 13.712], [8.455, 3.114, 7.547], [5.592, 3.574, 5.799], [1.254, 5.83, 12.323], [9.53, 8.482, 6.142], [0.432, 0.506, 7.472], [6.58, 5.996, 5.856], [1.726, 0.815, 5.194], [1.901, 7.662, 10.514], [4.114, 5.325, 6.79], [0.811, 6.047, 8.483], [7.326, 1.817, 5.518], [7.879, 7.259, 11.214], [2.343, 0.604, 11.815], [1.618, 1.151, 13.166], [4.947, 7.66, 11.417], [1.43, 6.865, 7.231], [3.475, 3.309, 14.558], [1.761, 5.754, 6.08], [9.434, 4.633, 10.861], [0.255, 4.151, 10.04], [8.563, 4.352, 5.247], [3.811, 6.645, 12.028], [5.712, 1.647, 7.631], [4.339, 8.2, 9.975], [5.797, 2.002, 6.06], [5.156, 8.875, 12.487], [2.737, 7.598, 7.861], [9.898, 2.016, 5.552], [8.268, 2.872, 20.993], [9.742, 9.871, 22.377], [4.34, 8.716, 15.138], [9.743, 2.871, 22.377], [1.904, 8.12, 21.274], [1.329, 9.501, 16.874], [0.537, 4.619, 22.745], [3.017, 6.37, 20.99], [9.825, 7.77, 18.477], [5.738, 6.372, 20.796], [8.596, 1.122, 22.806], [3.345, 4.621, 22.804], [8.266, 6.374, 20.994], [10.465, 3.93, 14.49], [3.276, 4.486, 17.44], [1.132, 5.714, 14.296], [0.537, 8.121, 22.748], [2.236, 7.315, 14.747], [5.737, 9.871, 20.796], [0.868, 8.856, 15.123], [3.114, 4.929, 14.412], [8.23, 7.977, 14.648], [0.491, 2.87, 20.789], [5.786, 1.12, 22.753], [3.02, 2.871, 20.989], [8.597, 8.123, 22.806], [4.491, 2.87, 22.38], [8.071, 4.902, 15.882], [7.155, 1.122, 21.281], [3.344, 1.122, 22.803], [9.485, 9.459, 15.045], [1.099, 5.391, 16.563], [7.156, 4.622, 21.28], [6.969, 7.964, 19.2], [8.045, 6.672, 18.26], [0.464, 9.533, 18.656], [0.488, 9.87, 20.79], [7.105, 4.76, 19.03], [0.489, 6.371, 20.791], [8.598, 4.624, 22.805], [0.863, 6.334, 18.581], [7.153, 8.122, 21.283], [1.906, 4.619, 21.274], [9.334, 0.078, 18.245], [4.152, 6.671, 15.354], [6.56, 3.705, 15.327], [9.94, 2.55, 17.239], [4.488, 9.87, 22.38], [1.848, 8.026, 19.172], [6.641, 2.442, 16.755], [3.532, 6.506, 17.242], [6.245, 3.038, 18.654], [1.905, 1.121, 21.274], [9.742, 6.371, 22.377], [9.645, 5.222, 18.314], [5.786, 4.62, 22.75], [7.751, 7.488, 16.536], [4.489, 6.37, 22.38], [5.741, 2.87, 20.796], [9.814, 4.345, 16.508], [1.61, 10.389, 14.16], [7.454, 1.492, 19.193], [3.344, 8.121, 22.802], [4.346, 3.339, 18.523], [0.537, 1.122, 22.745], [10.143, 7.007, 14.657], [1.989, 4.738, 19.064], [1.111, 1.027, 19.06], [9.712, 1.831, 19.015], [3.016, 9.871, 20.99], [8.265, 9.872, 20.993], [5.785, 8.121, 22.755], [5.735, 1.751, 12.256], [8.142, 0.704, 15.533], [5.31, 4.011, 10.2], [5.132, 4.897, 16.129], [4.533, 7.456, 19.113], [6.289, 6.742, 11.261], [0.279, 9.368, 10.872], [8.172, 2.595, 14.224], [1.834, 1.239, 16.743], [6.006, 7.09, 14.311], [8.789, 1.702, 9.733], [7.172, 9.93, 18.338]]}, "structure_after_r2SCAN": {"cell_angstrom": [10.5, 10.5, 28.0], "elements": "O O O Si O Si Si Si Si O O O Si O O Si O O Si O Si O O Si O Si O Si O Si O O O O O Si O O Si O Si O O O O O O Si O O O O O O O Si O Si Si Si Si O Si O O O O O Si O O O O Hf O Hf Hf O O O O O O O O O Hf Hf O O O Hf O Hf O O O O Hf O Hf O O O Hf O Hf Hf O O O O Hf Hf Hf O Hf Hf O Hf O O O Hf Hf Hf O O O Hf O Hf O O O O O O O O Hf O O O Na Na Na O Na O Na O Na O Na Na", "tags": "101001111001011111000011000010001111110101010010000100011110101101010100221221221222211121211122222122112111212212211112111122121221112121111222111111111111", "positions_angstrom": [[2.704, 5.196, 10.132], [8.64, 5.703, 7.474], [2.079, 9.728, 9.102], [5.654, 4.928, 6.664], [6.681, 10.021, 8.774], [5.857, 0.911, 9.111], [9.733, 2.814, 13.444], [2.436, 6.272, 11.324], [1.498, 4.744, 9.155], [6.353, 4.644, 8.111], [8.553, 8.902, 7.356], [0.19, 1.561, 13.011], [1.719, 0.686, 8.455], [5.21, 2.872, 14.124], [9.101, 6.093, 11.25], [5.686, 8.551, 14.187], [4.331, 0.617, 9.738], [6.966, 9.446, 14.574], [2.967, 1.622, 5.886], [2.766, 3.223, 5.575], [8.082, 9.222, 8.853], [2.188, 3.916, 7.944], [9.179, 10.08, 9.624], [3.204, 1.498, 10.602], [8.873, 7.211, 5.327], [7.969, 4.474, 8.321], [9.904, 9.843, 5.315], [2.728, 4.519, 6.529], [9.304, 3.575, 12.082], [0.227, 0.651, 5.856], [0.451, 7.987, 6.696], [4.494, 1.259, 5.393], [3.251, 2.748, 16.037], [8.325, 8.105, 12.499], [8.206, 4.229, 9.863], [2.848, 8.325, 9.34], [1.791, 1.711, 9.69], [7.948, 7.815, 9.686], [8.563, 2.838, 5.933], [3.891, 2.76, 11.199], [8.208, 5.837, 5.903], [6.617, 1.858, 10.13], [2.876, 1.287, 7.48], [2.581, 2.357, 13.64], [8.455, 3.114, 7.547], [5.592, 3.574, 5.799], [1.352, 5.727, 12.348], [9.53, 8.482, 6.142], [0.432, 0.506, 7.472], [6.58, 5.996, 5.856], [1.726, 0.815, 5.194], [1.918, 7.634, 10.534], [4.114, 5.325, 6.79], [0.811, 6.047, 8.483], [7.326, 1.817, 5.518], [7.925, 7.262, 11.206], [2.464, 0.546, 11.764], [1.771, 1.069, 13.136], [4.973, 7.668, 11.46], [1.43, 6.865, 7.231], [3.66, 3.177, 14.509], [1.761, 5.754, 6.08], [9.45, 4.592, 10.861], [0.269, 4.14, 10.027], [8.563, 4.352, 5.247], [3.858, 6.611, 12.016], [5.712, 1.647, 7.631], [4.342, 8.233, 10.027], [5.797, 2.002, 6.06], [5.199, 8.818, 12.6], [2.737, 7.598, 7.861], [9.898, 2.016, 5.552], [8.595, 2.288, 20.938], [10.068, 9.287, 22.322], [4.52, 8.556, 15.304], [10.07, 2.287, 22.322], [2.231, 7.537, 21.219], [1.666, 9.209, 16.83], [0.864, 4.035, 22.69], [3.344, 5.787, 20.935], [10.163, 7.261, 18.28], [6.065, 5.789, 20.741], [8.923, 0.538, 22.751], [3.672, 4.037, 22.749], [8.593, 5.79, 20.938], [10.589, 3.821, 14.423], [3.681, 4.082, 17.452], [1.279, 5.597, 14.344], [0.864, 7.538, 22.693], [2.431, 7.164, 14.784], [6.064, 9.288, 20.741], [1.087, 8.753, 15.068], [3.307, 4.794, 14.432], [8.46, 7.966, 14.613], [0.818, 2.286, 20.734], [6.112, 0.537, 22.698], [3.346, 2.288, 20.934], [8.924, 7.54, 22.751], [4.818, 2.286, 22.325], [8.281, 4.615, 16.225], [7.482, 0.539, 21.226], [3.671, 0.538, 22.748], [9.706, 9.415, 15.055], [1.221, 5.095, 16.47], [7.483, 4.038, 21.224], [7.312, 7.328, 19.11], [8.381, 6.16, 18.019], [0.808, 9.024, 18.603], [0.815, 9.286, 20.735], [7.428, 4.148, 19.006], [0.816, 5.788, 20.736], [8.925, 4.04, 22.75], [1.18, 5.836, 18.517], [7.48, 7.539, 21.228], [2.233, 4.036, 21.219], [9.675, -0.437, 18.267], [4.307, 6.492, 15.437], [6.777, 3.481, 15.364], [10.166, 2.056, 17.21], [4.815, 9.287, 22.325], [2.145, 7.518, 19.138], [6.833, 2.093, 16.649], [3.672, 6.158, 17.298], [6.561, 2.463, 18.636], [2.232, 0.538, 21.218], [10.069, 5.788, 22.322], [9.963, 4.701, 18.333], [6.113, 4.037, 22.695], [8.051, 7.292, 16.434], [4.816, 5.786, 22.325], [6.068, 2.287, 20.74], [10.074, 3.868, 16.526], [1.812, 10.299, 14.11], [7.759, 0.913, 19.116], [3.671, 7.537, 22.747], [4.652, 2.771, 18.436], [0.864, 0.538, 22.69], [10.353, 6.984, 14.526], [2.296, 4.2, 18.965], [1.476, 0.502, 19.037], [10.056, 1.311, 18.991], [3.343, 9.288, 20.935], [8.592, 9.288, 20.938], [6.112, 7.537, 22.7], [5.721, 1.596, 12.217], [8.344, 0.582, 15.616], [5.412, 3.986, 10.239], [5.383, 4.696, 16.175], [4.915, 7.049, 19.112], [6.333, 6.78, 11.271], [0.18, 9.24, 10.928], [8.371, 2.495, 14.249], [2.75, 0.738, 17.038], [6.113, 6.947, 14.309], [8.818, 1.704, 9.752], [7.597, 9.297, 18.228]]}, "run_times": ["melt and quench of 2 cells with the learned potential PET-MAD, 64 runs (156 atoms): 2,113 to 5,849 s each on 4 vCPUs (AMD EPYC, Intel Xeon).", "r²SCAN relaxation, 127 runs (156 atoms): 108 to 734 s each on 16 vCPUs (AMD EPYC, Intel Xeon).", "HSE06 single point, 4 runs (156 atoms): 373 to 751 s each on 16 vCPUs (AMD EPYC, Intel Xeon)."]}